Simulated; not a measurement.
{"formula": "CoNb2O6", "space_group": "Pbcn", "property": "dielectric response", "method": {"name": "r²SCAN+U (U = 2.3 eV on Co) finite displacements for the vibrations and the Born charges, by forces and Berry phases, and HSE06 perturbation theory for the electronic permittivity, at 0 K, in its magnetic order", "program": "dft", "known_error": "In our tests of this method on magnetic insulators in which HSE06 gave a value, most of them with a U, the electronic permittivity was typically 5% from the measured one (12 crystals, whose mean errors reached 10%), and the static one typically 7% (15, many measured at room temperature, whose mean errors reached 21%)."}, "notes": ["Perturbation theory here doesn't take r²SCAN with spin, so the electronic permittivity is HSE06's, on the same structure.", "The indices and the reflectance, at normal incidence, hold well below the gap and above the vibrations, and the polarisability is by Clausius and Mossotti's relation. A single permittivity is a mean over directions, and the single index and the reflectance follow from the mean electronic permittivity. The principal indices are listed lowest first, and the birefringence is their spread.", "Tensors have x along a and y in the plane of a and b, and a Born tensor is that of the atom at its site's listed position, with a row for each direction of the field. An element's sites are numbered in the structure's order.", "The listed frequencies are harmonic, at Γ and transverse, with each degenerate set given once. Stability away from Γ wasn't calculated.", "The remaining notes are on the crystal's structure and ground state.", "In our tests on oxides, the gap in r²SCAN with a U missed measured ones by 0.5 eV on average, and was about as often too wide as too narrow.", "r²SCAN+U can choose the wrong magnetic order, or give one to a crystal that really has none."], "caution": "The crystal's structure or ground state is in some doubt; see the notes after the results.", "values": {"static_permittivity": 23.9, "electronic_permittivity": 4.93, "ionic_permittivity": 18.9, "refractive_index": 2.22, "principal_refractive_indices": [2.172, 2.202, 2.289], "birefringence": 0.117, "reflectance_below_the_gap": 0.144, "electronic_polarisability_Å3_per_formula_unit": 13.9, "static_permittivity_tensor": [[17.7, 0, 0], [0, 20.8, 0], [0, 0, 33.1]], "electronic_permittivity_tensor": [[4.85, 0, 0], [0, 4.72, 0], [0, 0, 5.24]], "born_charges_e": [{"site": "Co", "mean": 2.73, "tensor": [[3.35, 0, -0.02], [0, 2.43, 0], [0.07, 0, 2.42]]}, {"site": "Nb", "mean": 6.22, "tensor": [[5.51, 0.03, -0.39], [-0.76, 5.9, -0.7], [-0.24, 0.59, 7.23]]}, {"site": "O1", "mean": -2.27, "tensor": [[-2.56, -1.29, 0.94], [-1.2, -2.34, 0.72], [0.85, 0.52, -1.91]]}, {"site": "O2", "mean": -2.58, "tensor": [[-1.84, -0.41, -0.61], [-0.3, -2.42, 1.03], [-0.79, 1.04, -3.5]]}, {"site": "O3", "mean": -2.73, "tensor": [[-2.79, 1.19, -1.29], [1.35, -2.36, 0.29], [-1.35, 0.14, -3.04]]}], "infrared_active_frequencies_cm-1": [104, 126, 150, 162, 185, 191, 193, 196, 222, 229, 235, 237, 240, 249, 261, 277, 283, 314, 330, 333, 344, 381, 405, 409, 439, 448, 451, 478, 479, 514, 561, 605, 611, 664, 687, 802, 823, 843], "permittivity_that_each_adds": [0.01, 0.78, 0.8, 0.16, 1.24, 0.4, 0.01, 0.61, 3.66, 0.65, 0.55, 2.4, 0.28, 2.21, 0.0, 0.21, 0.0, 0.01, 0.56, 0.05, 0.27, 0.15, 0.0, 0.0, 1.03, 0.02, 0.17, 0.09, 0.15, 0.92, 0.38, 0.19, 0.07, 0.66, 0.16, 0.08, 0.0, 0.04], "other_optical_frequencies_cm-1": [73, 79, 84, 127, 138, 140, 144, 149, 155, 168, 181, 190, 194, 199, 203, 209, 210, 213, 220, 237, 239, 244, 251, 265, 266, 271, 275, 288, 289, 290, 299, 303, 305, 315, 330, 336, 341, 345, 366, 391, 392, 401, 405, 417, 435, 440, 449, 456, 474, 483, 485, 518, 528, 558, 562, 587, 621, 636, 655, 670, 702, 792, 812, 818, 820, 872, 875], "highest_polar_longitudinal_frequency_cm-1": 879}, "measured": ["Measured: static permittivity 21.4 (298 K, component 22, at 5-500 kHz).", "Measured: static permittivity 20.5 (ceramic, microwave frequency).", "Measured: static permittivity 18.4 (298 K, component 11, at 5-500 kHz)."], "structure": {"cell": {"a": 14.157, "b": 5.744, "c": 5.046}, "sites": [["Co", "4c", 0, 0.1588, 0.25], ["Nb", "8d", 0.1598, 0.3188, 0.7482], ["O", "8d", 0.0789, 0.1188, 0.907], ["O", "8d", 0.0958, 0.3947, 0.425], ["O", "8d", 0.2445, 0.3753, 0.0773]], "relaxed_in": "r²SCAN+U (U = 2.3 eV on Co)", "starting_structure": "a measured one from the Crystallography Open Database"}, "ground_state": {"method": "r²SCAN+U", "program": "dft", "energy_above_hull_meV_per_atom": 0, "magnetic_order": "ferromagnetic", "kind_of_order_is_decided_in_this_method": false}, "notes_on_the_results": {"notes": ["Of the 18.9 that the ions add to the mean permittivity, 3.66 comes from the vibration at 222 cm⁻¹ (kinetic energy 74% O and 25% Nb), 2.40 from that at 237 cm⁻¹ (48% O, 36% Nb and 16% Co) and 2.21 from that at 249 cm⁻¹ (49% O and 47% Nb). The lowest vibration that adds 0.1 or more is at 126 cm⁻¹ (79% Nb and 17% Co), and adds 0.78. The polar vibrations' mean frequency, weighted by what each adds and taken over inverse squares, is 229 cm⁻¹.", "The lowest optical vibration's kinetic energy is 76% Nb and 24% O, and the highest one's 87% O and 13% Nb.", "The structure's symmetry forbids piezoelectricity.", "For comparison, the crystal was relaxed again and calculated wholly in PBEsol, with a U of 3.32 eV on Co. Its volume there is 1.3% smaller. Its gap on the k-mesh is then 2.47 eV. That gives a mean electronic permittivity of 6.04 and a static one of 25.5, with the lowest vibration at 73 cm⁻¹. That relaxation, and any run in PBEsol with phonons or Berry phases, count in this record's times, but not in its values.", "The remaining notes are on the crystal's structure and ground state.", "The magnetic order is undecided, since the lowest states are too close to rank with confidence.", "The gap depends on the order: in r²SCAN+U and on the same k-points, another state, with opposed spins and no net moment, has a gap that is 0.14 eV wider."]}, "run_times": {"this_property": ["r²SCAN+U finite-difference Γ-point phonons with their ground state (36 atoms, 40 k-points, spin-polarised): 58 min on 16 vCPUs (Intel Xeon).", "r²SCAN+U single point with Berry-phase polarisation, 28 runs (36 atoms, 60 k-points, spin-polarised): 3.4 to 17 min each on 16 vCPUs, summing to 2.8 h.", "HSE06 single point (36 atoms, 12 k-points, spin-polarised): 8.2 min on 16 vCPUs (Intel Xeon).", "HSE06 DFPT permittivity and Born charges with their ground state (36 atoms, 12 k-points, spin-polarised): 20 min on 32 vCPUs (AMD EPYC).", "PBEsol+U single point, 2 runs (36 atoms, 24 k-points, spin-polarised): 39 s each on 4 vCPUs.", "PBEsol+U single point (36 atoms, 100 k-points, spin-polarised): 19 s on 16 vCPUs (AMD EPYC).", "PBEsol+U search for the lowest filling of the orbitals (36 atoms, 9 k-points, spin-polarised, light settings): 5.8 min on 4 vCPUs (AMD EPYC).", "PBEsol+U relaxation (36 atoms, 24 k-points, spin-polarised, 7 steps): 22 s on 16 vCPUs (AMD EPYC).", "PBEsol+U single point with band energies, 3 runs (36 atoms, 100 k-points, spin-polarised): from 34 s (bands at 49 k-points) to 3.0 min (bands at 7 k-points) on 16 vCPUs, summing to 4.1 min.", "PBEsol+U DFPT Γ-point phonons, permittivity and Born charges with their ground state (36 atoms, 40 k-points, 160-point k-mesh for the field's response in a reduced basis, spin-polarised): 49 min on 16 vCPUs (AMD EPYC).", "Together these used 88 vCPU-hours."]}}